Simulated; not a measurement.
{"formula": "BaCdP2O7", "space_group": "P-1", "property": "refractive index and optical absorption", "method": {"name": "r²SCAN by independent particles, moved to HSE06's gap, without excitons, local fields, phonons or spin–orbit coupling", "program": "dft", "known_error": "In our tests on 54 crystals with direct gaps over 1.2 eV, it missed the refractive index measured below the gap by 3% on average, while Abbe numbers were about a quarter too high, and absorption near the edge was often only half the measured."}, "notes": ["The remaining notes are on the crystal's structure and ground state.", "The gap in r²SCAN is typically 20 to 30% too narrow, by our tests."], "structure": {"cell": {"a": 5.667, "b": 7.049, "c": 7.655, "alpha": 78.61, "beta": 89.62, "gamma": 86.54}, "sites": [["Ba", "2i", 0.2352, 0.2356, 0.4365], ["Cd", "2i", 0.2116, 0.3471, 0.9008], ["P", "2i", 0.2797, 0.8337, 0.9052], ["P", "2i", 0.2811, 0.7315, 0.2991], ["O", "2i", 0.0657, 0.6082, 0.3141], ["O", "2i", 0.0893, 0.689, 0.892], ["O", "2i", 0.2308, 0.0313, 0.7904], ["O", "2i", 0.2674, 0.8735, 0.1068], ["O", "2i", 0.2739, 0.8584, 0.4371], ["O", "2i", 0.4755, 0.26, 0.1183], ["O", "2i", 0.4913, 0.3972, 0.6906]], "relaxed_in": "r²SCAN", "starting_structure": "a measured one from the Crystallography Open Database"}, "values": {"refractive_index_at_long_wavelengths": 1.69, "electronic_permittivity": 2.85, "refractive_index_at_589_nm": 1.7, "refractive_index_at_589_nm_by_polarisation": {"nearly perpendicular to the ab plane": 1.7, "at 37° from b": 1.7, "at 40° from a": 1.71}, "birefringence_at_long_wavelengths": 0.016, "birefringence_at_589_nm": 0.017, "abbe_number": 69, "onset_of_direct_absorption_at_1_per_μm_eV": 6.47, "onset_above_band_gap_eV": 0.77, "onset_of_direct_absorption_at_10_per_μm_eV": 7.27, "direct_absorption_at_589_nm_per_μm": 0, "efficiency_of_an_ideal_solar_cell_0.5_μm_thick_by_direct_absorption_percent": 0.0}, "ground_state": {"method": "r²SCAN", "program": "dft", "energy_above_hull_meV_per_atom": 0, "magnetic_order": "none"}, "notes_on_the_results": {"notes": ["Every transition is moved up by 1.18 eV, which makes the least direct gap 5.79 eV, as in HSE06. The band gap in HSE06 is 5.71 eV, and without phonons nothing is absorbed between the two.", "The transition across r²SCAN's least direct gap, at Γ, is forbidden or nearly so: its Kane energy 2|p|²/m is under 0.01 eV. The first transition at that point whose mean Kane energy is 1 eV or more lies 1.29 eV higher.", "Direct absorption that is under 1 per μm, but can still matter in a thick piece, begins at the least direct gap of 5.79 eV.", "Some polarisation reaches 1 per μm at 6.38 eV, and at 6.89 eV all of them do, a spread of 0.51 eV. The first polarisation lies at 8° from a and the last at 3° from c, 86° apart.", "Up to 13 eV, the mean ε₂, smoothed, has peaks of 2.1 at 9.4 eV and 3.3 at 11.6 eV.", "The onsets share the error of HSE06's gap. In our tests on crystals other than halides to which it gave 4 to 6 eV, HSE06 missed 14 measured band gaps by 0.4 eV on average, nearly always too narrow, and 28 edges of absorption by as much, either way."]}, "run_times": {"this_property": ["HSE06 single point with band energies (22 atoms, 18 k-points, bands at 7 k-points): 29 s on 16 vCPUs (AMD EPYC).", "r²SCAN single point with independent-particle optics, 2 runs (22 atoms, 60 k-points): 17 s (1 k-point for the optics, 52 empty bands) and 4.0 min (75 empty bands) on 16 vCPUs (AMD EPYC).", "Together these used 75 vCPU-minutes."]}}